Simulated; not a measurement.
{"formula": "Mn2GaO4", "space_group": "P4_122", "property": "band gap", "method": {"name": "HSE06, without phonons or spin–orbit coupling", "program": "dft", "known_error": "In our tests on 44 magnetic insulators of 3d metals, HSE06 missed the measured gap, mostly an edge of absorption, by 0.7 eV on average, and was usually too wide."}, "notes": ["Whether the gap is direct is judged in the zone of the magnetic cell, which is twice as large as the crystal's primitive cell and folds its bands.", "Excitations within a partly filled d shell can absorb light far below this gap.", "The remaining notes are on the crystal's structure and ground state.", "r²SCAN+U can choose the wrong magnetic order, or give one to a crystal that really has none."], "caution": "The crystal's structure or ground state is in some doubt; see the notes after the results.", "values": {"band_gap_eV": 2.83, "gap_type": "direct", "least_direct_gap_eV": 2.83, "sizes_of_the_largest_moments_within_atomic_spheres_μB": {"Mn": 4.04}}, "structure": {"cell": {"a": 5.871, "c": 8.943}, "sites": [["Mn", "4a", 0, 0.252, 0], ["Mn", "4c", 0.2482, 0.2482, 0.375], ["Ga", "4b", 0.5, 0.2514, 0], ["O", "8d", 0.0348, 0.2484, 0.7539], ["O", "8d", 0.2499, 0.4774, 0.9815]], "relaxed_in": "r²SCAN+U (U = 1.7 eV on Mn)", "starting_structure": "a calculated one from the Alexandria database"}, "ground_state": {"method": "r²SCAN+U", "program": "dft", "energy_above_hull_meV_per_atom": 20, "band_gap_eV": 1.44, "magnetic_order": "antiferromagnetic"}, "notes_on_the_results": {"notes": ["The remaining notes are on the crystal's structure and ground state.", "In rougher runs, whose k-points may differ, another magnetic order lies only 2.5 meV per Mn above the one that is given, and has a gap in r²SCAN+U that is about 0.5 eV narrower."]}, "run_times": {"this_property": ["HSE06 single point with band energies (56 atoms, 8 k-points, bands at 3 k-points, spin-polarised): 63 s on 32 vCPUs (AMD EPYC)."]}}